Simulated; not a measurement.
{"formula": "Ga2O3", "crystal": "α-Ga2O3", "space_group": "R-3c", "property": "how much a point defect lowers the lattice thermal conductivity", "of": {"defect": "H on O's site", "site": "18e (0.3033, 0, 0.25)", "charge": 1, "unpaired_electrons": 0, "guest's_distance_from_that_site_in_r²SCAN_Å": 0.27, "masses_amu": {"H": 1.0, "O": 16.0}, "1e20_per_cm3_as_percent_of_the_atoms": 0.097}, "series": ["Defects on O's site in α-Ga2O3, at a charge of +1, as scatterers of heat", "H on O's site in α-Ga2O3, at each charge, as a scatterer of heat", "H on O's site in different crystals, at a charge of +1, as a scatterer of heat"], "method": {"programs": "VASP 6.6.1 for the forces, phono3py 4.13 for three-phonon scattering and the Boltzmann equation, FourPhonon 1.3 for four-phonon scattering, and our own scripts for the sum over the three lowest branches, isotope scattering (by Tamura's formula), relaxations, force constants and T-matrix", "steps": ["The defect's spin and starting structure were taken from a separate search of ours in VASP, among several structures. By that search's energies in r²SCAN, set against HSE06's band edges, this is its stable charge for Fermi levels from 0 to 4.62 eV above the valence-band top, in a gap of 4.64 eV.", "It was relaxed in r²SCAN in supercells of 80 and 160 sites, and from r²SCAN's structure in HSE06 and in PBEsol in 80, each at that method's own lattice constants, in a uniform background charge. Its distances and stretching constants are given for the large supercell in r²SCAN, and for the small one in the other two.", "In each of those, force constants were calculated for the guest and its first neighbours, and for any far-moved or spin-bearing atoms and their neighbours, by moves of ±0.02 Å, with symmetry used for equivalent atoms. In r²SCAN's small supercell that was done for the nearest 17 atoms, out to about the second neighbours, and every method takes the outer ones' part from there. HSE06 and PBEsol take the change from the small supercell to the large one from r²SCAN. Further out, to about 8 Å, the change in the force constants comes from the defect's strain and the pure crystal's third-order constants.", "Each phonon's rate of scattering is the T-matrix's, which holds to all orders for one defect in an endless crystal (after Mingo and others, 2010). It's averaged over the defect's orientations, multiplied by the concentration, and added to the phonon's other rates. A rate that is given for a frequency is a weighted mean over the phonons within about 12% of it, each scaled to it as the fourth power (or within about 20% and as the square, for the pure crystal's). So near a sharp resonance it can be far from the rate at that very frequency. Mass and bonds interfere, so their separate parts don't add up to the whole. A resonance here is a frequency at which one scattering channel's phase shift rises through an odd multiple of π/2, where that channel scatters as strongly as it can. It may be sharp or very broad, and is counted only if the shift goes on by at least 0.1π before it falls back. The shifts are found with the crystal's spectrum smoothed over about 0.2% of its highest frequency, so a resonance that needs a sharper feature of that spectrum, such as a flat band's edge, isn't counted. In 200 tests on coarser grids of frequencies and wavevectors, 96% gave the same result within 3%. In the others the lowest resonance moved by up to 60%, or was found on only one grid.", "The pure crystal was relaxed in each method, at 0 K and with no thermal expansion. HSE06's was relaxed in r²SCAN with the hybrid's change in the forces and stress added, as found in a supercell of 80 atoms.", "Its harmonic force constants come from moving each atom by ±0.02 Å, in r²SCAN in a supercell of 160 atoms. HSE06's and PBEsol's are those, plus the method's own difference from r²SCAN in 80 atoms. Each supercell has one k-point, away from Γ, and a cutoff of 420 eV. The dipoles' long-range part has VASP's Born charges in PBEsol, and the electronic permittivity in r²SCAN from our DFT code. It's multiplied by 1.05 in HSE06 and 0.90 in PBEsol, as fitted to their distant force constants.", "Its third- and fourth-order constants were fitted to the forces in small, randomly shaken supercells, in r²SCAN and in PBEsol. HSE06 has no fit of its own. It takes r²SCAN's, with the third order multiplied by 0.96, the ratio of the two methods' cubic forces in one shaken supercell.", "The conductivity is the lattice's alone, with three-phonon, four-phonon and natural isotope scattering, and is a mean over directions unless one is named. Relaxation times were summed over a mesh of 2,535 wavevectors, except in the three lowest branches, which our own script summed over 6,000 distinct ones that crowd towards Γ. There the three- and four-phonon rates are interpolated, with the three-phonon ones near Γ calculated on meshes two and four times as fine. For longer waves than were calculated, both are taken to fall as the square of the frequency. What the full solution of the Boltzmann equation adds to the relaxation times' result was taken from a mesh of 441 wavevectors, and the tunnelling between branches was added."], "known_error": "This method missed our pass mark against measurements at 300 K. For 11 impurities that give few free carriers, r²SCAN's added thermal resistivity is typically off by a factor of 1.6, either way, where the mark was 1.5. The worst three are off by 2.5 to 3, and the conductivity itself typically by 22%. Of 21 pairs of their samples that differ clearly, 15 are in the right order. A twelfth impurity gave no result. No oxide is in that check. It's much worse for dopants that give free carriers. For five in Si, 3C-SiC and GaN, the measured added resistivity is typically four times r²SCAN's, and can be far more, probably because the carriers' own scattering is left out. So these values aren't those of a crystal with that many free carriers. The change in the force constants is cut off beyond the nearest atoms, in every method alike. Against r²SCAN's own forces for a frozen sound wave, on ten dopants, that put the bonds' part of the scattering off by about 10% in the middle of the acoustic band, and by a typical factor of 1.5 (2.7 at worst) at the lowest frequencies tested, either way. Against published calculations of 12 defects, r²SCAN's added resistivity is within 40% for nine. For three shallow dopants it's about two to four times smaller than theirs, which we haven't explained."}, "results": {"r²SCAN": {"mean_conductivity_at_300_K_without_free_carriers_W_per_m_K": {"pure": 16.2, "1e17 per cm³": 16.2, "1e18 per cm³": 16.2, "1e19 per cm³": 16.1, "1e20 per cm³": 15.2, "1e21 per cm³": 10.9}, "defects_per_cm3_that_lower_it_by": {"a tenth": 1.7e+20, "half": "over 1e21"}, "with_1e20_defects_per_cm3": {"fall_at_300_K_percent": 6.3, "added_thermal_resistivity_at_300_K_m_K_per_kW": 4.2, "conductivity_at_300_K_with_part_of_the_scattering_W_per_m_K": {"the change of mass alone": 16.2, "the change of the bonds alone": 15.0}, "other_conductivities_W_per_m_K": {"across c, at 300 K": {"pure": 16.4, "with_defects": 15.4}, "along c, at 300 K": {"pure": 15.7, "with_defects": 14.7}, "at 200 K": {"pure": 28.0, "with_defects": 24.9}, "at 400 K": {"pure": 11.6, "with_defects": 11.1}, "at 600 K": {"pure": 7.45, "with_defects": 7.27}, "with boundaries that limit free paths to 20 nm, at 300 K": {"pure": 5.98, "with_defects": 5.67}, "with boundaries that limit free paths to 100 nm, at 300 K": {"pure": 9.24, "with_defects": 8.61}, "with boundaries that limit free paths to 1000 nm, at 300 K": {"pure": 13.1, "with_defects": 12.2}}, "below_which_half_of_the_heat_is_carried_by_relaxation_times_at_300_K": {"frequency_THz": {"pure": 2.6}, "free_path_nm": {"pure": 65}}, "mean_scattering_rates_of_phonons_at_300_K_per_ns": {"1.5 THz": {"by_the_defects": 0.72, "by_their_mass_alone": 0.0094, "by_their_bonds_alone": 0.72, "in_the_pure_crystal": 40}, "2 THz": {"by_the_defects": 2.6, "by_their_mass_alone": 0.028, "by_their_bonds_alone": 2.7, "in_the_pure_crystal": 70}, "3 THz": {"by_the_defects": 23, "by_their_mass_alone": 0.12, "by_their_bonds_alone": 26, "in_the_pure_crystal": 180}, "4 THz": {"by_the_defects": 48, "by_their_mass_alone": 0.3, "by_their_bonds_alone": 50, "in_the_pure_crystal": 370}, "6 THz": {"by_the_defects": 43, "by_their_mass_alone": 0.23, "by_their_bonds_alone": 61, "in_the_pure_crystal": 420}, "8 THz": {"by_the_defects": 56, "by_their_mass_alone": 1.1, "by_their_bonds_alone": 52, "in_the_pure_crystal": 850}}}, "lowest_resonance": {"frequency_THz": 4.0}, "the_guest's_neighbours": [{"to": "2 Ga", "distance_Å": 1.85, "stretching_constant_eV_per_Å2": 0.1}, {"to": "2 Ga", "distance_Å": 2.41, "stretching_constant_eV_per_Å2": -0.9}], "O's_neighbours_in_the_pure_crystal": [{"to": "2 Ga", "distance_Å": 1.93, "stretching_constant_eV_per_Å2": 6.8}, {"to": "2 Ga", "distance_Å": 2.07, "stretching_constant_eV_per_Å2": 1.5}], "principal_stiffnesses_against_moving_that_atom_alone_eV_per_Å2": {"H": [2.6, 3.5, 5.1], "O in the pure crystal": [9.3, 15.6, 21.4]}}, "HSE06": {"mean_conductivity_at_300_K_without_free_carriers_W_per_m_K": {"pure": 14.6, "1e17 per cm³": 14.6, "1e18 per cm³": 14.6, "1e19 per cm³": 14.5, "1e20 per cm³": 13.6, "1e21 per cm³": 9.84}, "defects_per_cm3_that_lower_it_by": {"a tenth": 1.7e+20, "half": "over 1e21"}, "with_1e20_defects_per_cm3": {"fall_at_300_K_percent": 6.4, "added_thermal_resistivity_at_300_K_m_K_per_kW": 4.7, "conductivity_at_300_K_with_part_of_the_scattering_W_per_m_K": {"the change of mass alone": 14.5, "the change of the bonds alone": 13.5}, "other_conductivities_W_per_m_K": {"across c, at 300 K": {"pure": 14.7, "with_defects": 13.7}, "along c, at 300 K": {"pure": 14.4, "with_defects": 13.4}, "at 200 K": {"pure": 24.8, "with_defects": 22.1}, "at 400 K": {"pure": 10.4, "with_defects": 9.99}, "at 600 K": {"pure": 6.83, "with_defects": 6.65}, "with boundaries that limit free paths to 20 nm, at 300 K": {"pure": 5.68, "with_defects": 5.39}, "with boundaries that limit free paths to 100 nm, at 300 K": {"pure": 8.57, "with_defects": 7.98}, "with boundaries that limit free paths to 1000 nm, at 300 K": {"pure": 11.9, "with_defects": 11.1}}, "below_which_half_of_the_heat_is_carried_by_relaxation_times_at_300_K": {"frequency_THz": {"pure": 2.6}, "free_path_nm": {"pure": 58}}, "mean_scattering_rates_of_phonons_at_300_K_per_ns": {"1.5 THz": {"by_the_defects": 0.88, "by_their_mass_alone": 0.0097, "by_their_bonds_alone": 0.89, "in_the_pure_crystal": 47}, "2 THz": {"by_the_defects": 3.2, "by_their_mass_alone": 0.028, "by_their_bonds_alone": 3.4, "in_the_pure_crystal": 82}, "3 THz": {"by_the_defects": 39, "by_their_mass_alone": 0.12, "by_their_bonds_alone": 43, "in_the_pure_crystal": 220}, "4 THz": {"by_the_defects": 47, "by_their_mass_alone": 0.25, "by_their_bonds_alone": 48, "in_the_pure_crystal": 420}, "6 THz": {"by_the_defects": 44, "by_their_mass_alone": 0.19, "by_their_bonds_alone": 64, "in_the_pure_crystal": 470}, "8 THz": {"by_the_defects": 61, "by_their_mass_alone": 1.4, "by_their_bonds_alone": 54, "in_the_pure_crystal": 980}}}, "lowest_resonance": {"frequency_THz": 3.3}, "the_guest's_neighbours": [{"to": "2 Ga", "distance_Å": 1.87, "stretching_constant_eV_per_Å2": -0.2}, {"to": "2 Ga", "distance_Å": 2.4, "stretching_constant_eV_per_Å2": -0.9}], "O's_neighbours_in_the_pure_crystal": [{"to": "2 Ga", "distance_Å": 1.92, "stretching_constant_eV_per_Å2": 6.3}, {"to": "2 Ga", "distance_Å": 2.08, "stretching_constant_eV_per_Å2": 1.1}], "principal_stiffnesses_against_moving_that_atom_alone_eV_per_Å2": {"H": [2.6, 3.6, 5.0], "O in the pure crystal": [9.4, 15.5, 21.3]}}, "PBEsol": {"mean_conductivity_at_300_K_without_free_carriers_W_per_m_K": {"pure": 15.1, "1e17 per cm³": 15.1, "1e18 per cm³": 15.1, "1e19 per cm³": 15.0, "1e20 per cm³": 14.1, "1e21 per cm³": 10.1}, "defects_per_cm3_that_lower_it_by": {"a tenth": 1.7e+20, "half": "over 1e21"}, "with_1e20_defects_per_cm3": {"fall_at_300_K_percent": 6.4, "added_thermal_resistivity_at_300_K_m_K_per_kW": 4.6, "conductivity_at_300_K_with_part_of_the_scattering_W_per_m_K": {"the change of mass alone": 15.1, "the change of the bonds alone": 14.0}, "other_conductivities_W_per_m_K": {"across c, at 300 K": {"pure": 15.4, "with_defects": 14.5}, "along c, at 300 K": {"pure": 14.4, "with_defects": 13.4}, "at 200 K": {"pure": 26.0, "with_defects": 23.2}, "at 400 K": {"pure": 10.8, "with_defects": 10.3}, "at 600 K": {"pure": 6.99, "with_defects": 6.81}, "with boundaries that limit free paths to 20 nm, at 300 K": {"pure": 5.72, "with_defects": 5.42}, "with boundaries that limit free paths to 100 nm, at 300 K": {"pure": 8.75, "with_defects": 8.15}, "with boundaries that limit free paths to 1000 nm, at 300 K": {"pure": 12.3, "with_defects": 11.4}}, "below_which_half_of_the_heat_is_carried_by_relaxation_times_at_300_K": {"frequency_THz": {"pure": 2.5}, "free_path_nm": {"pure": 62}}, "mean_scattering_rates_of_phonons_at_300_K_per_ns": {"1.5 THz": {"by_the_defects": 0.9, "by_their_mass_alone": 0.011, "by_their_bonds_alone": 0.92, "in_the_pure_crystal": 43}, "2 THz": {"by_the_defects": 3.3, "by_their_mass_alone": 0.032, "by_their_bonds_alone": 3.5, "in_the_pure_crystal": 75}, "3 THz": {"by_the_defects": 35, "by_their_mass_alone": 0.13, "by_their_bonds_alone": 39, "in_the_pure_crystal": 200}, "4 THz": {"by_the_defects": 43, "by_their_mass_alone": 0.25, "by_their_bonds_alone": 45, "in_the_pure_crystal": 380}, "6 THz": {"by_the_defects": 44, "by_their_mass_alone": 0.18, "by_their_bonds_alone": 51, "in_the_pure_crystal": 420}, "8 THz": {"by_the_defects": 63, "by_their_mass_alone": 2.3, "by_their_bonds_alone": 59, "in_the_pure_crystal": 940}}}, "lowest_resonance": {"frequency_THz": 3.7}, "the_guest's_neighbours": [{"to": "2 Ga", "distance_Å": 1.86, "stretching_constant_eV_per_Å2": 0.2}, {"to": "2 Ga", "distance_Å": 2.41, "stretching_constant_eV_per_Å2": -0.8}], "O's_neighbours_in_the_pure_crystal": [{"to": "2 Ga", "distance_Å": 1.93, "stretching_constant_eV_per_Å2": 6.1}, {"to": "2 Ga", "distance_Å": 2.08, "stretching_constant_eV_per_Å2": 1.3}], "principal_stiffnesses_against_moving_that_atom_alone_eV_per_Å2": {"H": [2.2, 3.2, 4.8], "O in the pure crystal": [8.5, 14.4, 19.7]}}}, "agreement": "At 300 K, 1e20 of these defects per cm³ lower the mean conductivity by 6.3% in r²SCAN, 6.4% in HSE06 and 6.4% in PBEsol. So the methods agree closely on the added resistivity, whose largest value is 1.13 times the smallest. Beside that of the O that it replaces, the guest's mean stiffness is 76% lower in r²SCAN, 76% lower in HSE06 and 76% lower in PBEsol. In every method the change of the bonds alone scatters more than that of mass. The lowest resonance is at 4.0 THz in r²SCAN, 3.3 THz in HSE06 and 3.7 THz in PBEsol.", "structure": {"host": {"cell_in_Å": {"r²SCAN": {"a": 4.996, "c": 13.465}, "HSE06": {"a": 4.986, "c": 13.454}, "PBEsol": {"a": 5.004, "c": 13.452}}, "sites_in_r²SCAN": [["Ga", "12c", 0.0, 0.0, 0.1448], ["O", "18e", 0.3033, 0.0, 0.25]], "starting_structure": "a measured one from the Crystallography Open Database"}, "the_guest's_place_in_r²SCAN_as_fractions_of_the_cell": [0.358, 0.0, 0.25], "nearby_atoms_in_r²SCAN_in_Å_from_the_guest_with_x_along_a_and_y_in_the_plane_of_a_and_b": [["H", 0.0, 0.0, 0.0], ["Ga", 0.75, 1.45, -0.87], ["Ga", 0.75, -1.45, 0.87], ["Ga", -1.89, 0.01, -1.5], ["Ga", -1.89, -0.01, 1.5], ["O", 1.47, 0.13, -2.24], ["O", 1.47, -0.13, 2.24], ["O", -0.81, 1.41, -2.21], ["O", -0.81, -1.41, 2.21], ["O", 2.45, -1.31, 0.0], ["O", 2.45, 1.31, 0.0], ["O", -2.49, 1.26, -0.01], ["O", -2.49, -1.26, 0.01], ["O", -1.01, -1.53, -2.2], ["O", -1.01, 1.53, 2.2], ["O", -0.04, 2.98, -0.01], ["O", -0.04, -2.98, 0.01]]}, "notes": {"on all the methods": ["These values are for this defect alone, spread at random, with no clusters or precipitates. The higher concentrations may be far more than the crystal can dissolve.", "A charged defect comes with free carriers or with other defects that balance its charge, and their own scattering is left out, as is any heat that carriers conduct. For a shallow dopant, the free carriers can scatter more than the dopant does.", "The charge's pull on the ions is included only within the supercell. In 16 tests in r²SCAN, carrying it on to 11 Å by Coulomb's law typically raised the added resistivity by about 10% (from −4 to +21%), so it's probably a little low here, unless other charges screen that pull. The rates at the lowest frequencies typically rose by half, and at most nearly threefold, while some others fell. In 56 more tests it moved the lowest resonance by over 10% in about a tenth, and at most by a factor of two.", "Spin–orbit coupling is left out.", "In r²SCAN, the added resistivity at 1e20 per cm³ changes by 1.1% without the finest mesh of wavevectors, by relaxation times, and by 6% if the second neighbours' own force constants come from the strain alone.", "One of the pure crystal's shear moduli can be found from its long waves in two ways, which elasticity requires to agree. As speeds of sound, they differ by 13% in r²SCAN, probably from errors in the supercell's most distant force constants. ", "The pure crystal's own force constants and scattering rates were calculated once beforehand, in 842 core-hours, which the runs below leave out.", "VASP prints its BRMIX warning once in a charged cell's first, rough run, since that starts from neutral atoms' density. That one is harmless."]}, "run_times": ["r²SCAN relaxation in VASP, 2 runs (80 atoms): 347 to 1,523 s each on 16 vCPUs (AMD EPYC, Intel Xeon).", "r²SCAN force constants in VASP, 3 runs (80 atoms): 1,057 to 3,620 s each on 16 vCPUs (AMD EPYC, Intel Xeon).", "the change in the force constants, and the supercell's stability, 4 runs: 2 s each on 4 vCPUs (AMD EPYC, Intel Xeon).", "r²SCAN relaxation in VASP (160 atoms): 1,670 s on 32 vCPUs (Intel Xeon).", "r²SCAN force constants in VASP, 3 runs (160 atoms): 1,422 to 3,510 s each on 32 vCPUs (AMD EPYC, Intel Xeon).", "the T-matrix, and the Boltzmann equation in phono3py, 3 runs: 201 to 316 s each on 16 vCPUs (AMD EPYC, Intel Xeon).", "the scattering's phase shifts, for any resonances, 3 runs: 59 to 91 s each on 16 vCPUs (AMD EPYC).", "HSE06 relaxation in VASP, 2 runs (80 atoms): 584 to 1,907 s each on 32 vCPUs (AMD EPYC, Intel Xeon).", "HSE06 force constants in VASP, 3 runs (80 atoms): 1,705 to 2,399 s each on 32 vCPUs (Intel Xeon).", "PBEsol relaxation in VASP (80 atoms): 344 s on 16 vCPUs (Intel Xeon).", "PBEsol force constants in VASP (80 atoms): 1,427 s on 16 vCPUs (AMD EPYC)."]}